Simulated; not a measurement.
{"title": "Later ligand exchange, on hydroxylated α-Al₂O₃(0001), with 15.3 bridging OH per nm²: first TiCl₄ binds at O–H and loses Cl as HCl; and in this step the grafted group loses Cl as HCl to another O–H", "sort": "later ligand exchange", "process": "Steps of this sort occur in a precursor's half-cycle of atomic layer deposition. These molecules and this surface are one of many combinations that were calculated for comparison, and need not be a working process.", "equation": "O–H* + O–TiCl₃* → (O)₂TiCl₂* + HCl", "notation": "A star marks what is bound to the surface. The atoms before a grafted atom count the surface's hydrogens that its ligands have taken, and it may be bonded to more.", "surface": "hydroxylated α-Al₂O₃(0001), with 15.3 bridging OH per nm², carrying the product of O–H* + TiCl₄ → O–TiCl₃* + HCl. Its Ti atom is bonded to one O and two OH of the face's own", "molecules": ["TiCl₄, titanium tetrachloride", "HCl, hydrogen chloride"], "series": [{"series": "on several surfaces: first TiCl₄ binds at X–H and loses Cl as HCl; and in this step the grafted group loses Cl as HCl to another X–H", "what_changes": "the surface", "here": "hydroxylated α-Al₂O₃(0001), with 15.3 bridging OH per nm²"}, {"series": "on hydroxylated α-Al₂O₃(0001), with 15.3 bridging OH per nm²: first MCl₄ binds at O–H and loses Cl as HCl; and in this step the grafted group loses Cl as HCl to another O–H", "what_changes": "the central atom M", "here": "Ti"}, {"series": "on hydroxylated α-Al₂O₃(0001), with 15.3 bridging OH per nm²: first TiL₄ binds at O–H and loses L as HL; and in this step the grafted group loses L as HL to another O–H", "what_changes": "the ligand L", "here": "Cl"}, {"series": "on hydroxylated α-Al₂O₃(0001), with 15.3 bridging OH per nm²: TiCl₄ loses one Cl after another, the first as it arrives from the gas", "what_changes": "the number of ligands already lost", "here": 1}], "method": {"slab": "The slab was cut from the bulk crystal, with 4 Al–O₃–Al layers, of which the lowest is held. Each outer Al was replaced by three H. Its back is bare and relaxed. The cell has r²SCAN+rVV10's own lattice constants. For this record DFT relaxed all but the 35 held atoms of the slab's 157 (Al₄₉TiH₂₀O₈₄Cl₃), in a periodic cell of 12.58 by 12.58 Å at 120° (1.37 nm²) that is 22.5 Å high.", "dft": "Plane-wave PAW DFT in our DFT code, with a cutoff of 540 eV (around which the plane waves fade out), the Γ point alone, Gaussian smearing of 0.01 eV and a dipole correction. Each gas is one molecule in a box, at the same cutoff. Structures were converged on r²SCAN+rVV10's own forces, to 0.03 eV/Å unless a doubt says otherwise, by our optimiser, in which a learned potential only chooses the next point. Each energy is then a single point with a search for lower electronic states, magnetic ones included. The values in HSE06-D3(BJ), rev-vdW-DF2, RPBE and ωB97M-V are such single points on r²SCAN+rVV10's structures, and not those methods' own minima or saddles. RPBE has no dispersion term, so can put a state that dispersion binds, as it does a large adsorbed molecule, far too high.", "search": "Paths were searched with the potential PET-MAD (PET-MAD-S 1.6, learned from r²SCAN without spin), with D3(BJ) added. From 30 choices of reacting atoms it relaxed 196 poses with the bonds half made, tried to climb from 32 of them to saddles, and drove the bonds from 20 other starts, and found 30 paths, repeats included. The choices were of these sorts: at an OH bonded to two Al and one Ti, with that group's own hydrogen; at an OH bonded to two Al, with that group's own hydrogen; at an OH bonded to two Al and one Ti, with the proton of a neighbour, an OH bonded to two Al; at an OH bonded to two Al and one Ti, with the proton of a neighbour, an OH bonded to two Al and one Ti; at an OH bonded to two Al, with the proton of a neighbour, an OH bonded to two Al. A second learned potential made 159 further searches for saddles. 10 of the lowest paths were then tried in DFT. The record gives one that runs downhill from the gas if there is one, and otherwise the lowest, preferring those without side reactions. Each saddle has a negative curvature in DFT, and was followed down on both sides. A lower path, or another reaction altogether, may exist. For the product, DFT also began from a like step's form, with this step's elements put in and relaxed on a learned potential.", "zero_point_terms": "They are harmonic, from the vibrations of 15 atoms at and around the reacting bonds, with all the others held. Each is for r²SCAN+rVV10's own states, and needn't suit a method whose value is between others."}, "known_errors": ["This sort of step missed our check against measurements. Against 4 measured apparent activation energies, of silanes with silica's OH and of water with Al–CH₃, with zero-point terms added, r²SCAN+rVV10 was off by 0.27 eV on average (31% of their mean size), and too low in 2. On the same structures the error was 0.26 eV (30%) in HSE06-D3(BJ), 0.28 eV (33%) in rev-vdW-DF2, 0.48 eV (56%) in RPBE. Of 5 differences over 0.3 eV between those cases, r²SCAN+rVV10 had the right sign in 3, and was off by 0.45 eV (55%) on average. One reference was measured in supercritical CO₂, and one is our slope through two measured rates. No barrier of a metal precursor, or on a nitride, was checked. As a rough test of energies, one molecule's ligand exchanges in r²SCAN+rVV10 released this share of a whole cycle's measured heat, which includes the film's condensation: 72% for Al₂O₃.", "In 97 random steps of this kind, searched with one potential, a second search with twice the tries found a path more than 0.1 eV lower, or one with no barrier, in 16, where barriers averaged 0.9 eV. Three slower ones hadn't ended, and neither search can find a mechanism that wasn't among its routes.", "On our structures, mostly of non-metals, VASP's single points repeated 133 of r²SCAN+rVV10's barriers to 0.008 eV on average (1% of their mean size), and 159 reaction energies to 0.012 eV (1%). A finer k-mesh moved such values by under 0.01 eV on average (under 1%), and by 0.17 eV at most.", "Energies are electronic ones, extrapolated to no smearing, with no zero-point, thermal or entropy terms and no spin–orbit coupling. They hold for this slab and coverage, and the slab's size wasn't varied for this case."], "reacting_bonds": {"site_and_mechanism": "at an OH bonded to two Al and one Ti, with the proton of a neighbour, an OH bonded to two Al", "bonds_to_form": ["H141–Cl155"], "bonds_to_break": ["O122–H141"], "pairs_that_the_search_drew_together": ["H135–O122"], "bonds_free_to_break_or_stay": ["Ti154–Cl155", "O114–H135"]}, "outcome": "Two saddles were found on the path. The path's largest rise is from the surface before the step to the products apart.", "values": [{"quantity": "barrier", "definition": "The energy of saddle 2 less that of the surface before the step. It's the path's largest rise from a minimum to a later saddle.", "eV": {"r²SCAN+rVV10": 1.08, "HSE06-D3(BJ)": 1.1, "rev-vdW-DF2": 0.99, "RPBE": 0.93, "ωB97M-V": 1.17}, "agreement": "The slab's 4 methods with dispersion span 0.18 eV, or 17% of r²SCAN+rVV10's value.", "zero_point_term_to_add_eV": {"r²SCAN+rVV10": -0.12}}, {"quantity": "reverse barrier", "definition": "The energy of saddle 2 less that of the path's end. It's the largest such rise on the way back from the path's end.", "eV": {"r²SCAN+rVV10": 0.29, "HSE06-D3(BJ)": 0.37, "rev-vdW-DF2": 0.31, "RPBE": 0.47, "ωB97M-V": 0.34}, "agreement": "The slab's 4 methods with dispersion span 0.08 eV, or 28% of r²SCAN+rVV10's value.", "zero_point_term_to_add_eV": {"r²SCAN+rVV10": -0.02}}, {"quantity": "largest rise", "definition": "Each method's own largest rise from one state to a later one, between the reactants and the products, among the states that it calculated. In r²SCAN+rVV10 it's from the surface before the step to the products apart.", "eV": {"r²SCAN+rVV10": 1.38, "HSE06-D3(BJ)": 1.32, "rev-vdW-DF2": 1.22, "RPBE": 0.93, "ωB97M-V": 1.29}, "agreement": "The slab's 4 methods with dispersion span 0.16 eV, or 12% of r²SCAN+rVV10's value.", "zero_point_term_to_add_eV": {"r²SCAN+rVV10": -0.15}}, {"quantity": "reaction energy", "definition": "The energy of the products apart less that of the surface before the step. It's negative where the step releases energy. The surface after was relaxed from this path's end, and may not be in its lowest form.", "eV": {"r²SCAN+rVV10": 1.38, "HSE06-D3(BJ)": 1.32, "rev-vdW-DF2": 1.22, "RPBE": 0.6, "ωB97M-V": 1.29}, "agreement": "The slab's 4 methods with dispersion agree on the sign, and span 0.16 eV, or 12% of r²SCAN+rVV10's value. RPBE, without dispersion, has the same sign as r²SCAN+rVV10.", "zero_point_term_to_add_eV": {"r²SCAN+rVV10": -0.15}}, {"quantity": "reaction energy to the lowest product found", "definition": "The same equation's energy, to the lowest product found, which DFT relaxed from a form that this or a like step had reached. This case's series take this value. In it O113 is bonded to H134, Al109, Al99 and Ti154; O132 is bonded to Ti154, Al106 and Al104; Ti154 is bonded to O121, O132, O113, Cl156 and Cl155.", "eV": {"r²SCAN+rVV10": 1.02, "HSE06-D3(BJ)": 0.98, "rev-vdW-DF2": 0.88, "RPBE": 0.38, "ωB97M-V": 0.93}, "agreement": "The slab's 4 methods with dispersion agree on the sign, and span 0.14 eV, or 14% of r²SCAN+rVV10's value. RPBE, without dispersion, has the same sign as r²SCAN+rVV10."}, {"quantity": "reaction energy before anything leaves", "definition": "The energy of the path's end less that of the surface before the step.", "eV": {"r²SCAN+rVV10": 0.8, "HSE06-D3(BJ)": 0.73, "rev-vdW-DF2": 0.67, "RPBE": 0.46, "ωB97M-V": 0.83}, "agreement": "The slab's 4 methods with dispersion agree on the sign, and span 0.16 eV, or 20% of r²SCAN+rVV10's value. RPBE, without dispersion, has the same sign as r²SCAN+rVV10.", "zero_point_term_to_add_eV": {"r²SCAN+rVV10": -0.1}}, {"quantity": "desorption energy of what leaves", "definition": "The energy of the products apart less that of the path's end. It includes the surface's relaxation afterwards, and no barrier to it was searched for.", "eV": {"r²SCAN+rVV10": 0.58, "HSE06-D3(BJ)": 0.59, "rev-vdW-DF2": 0.55, "RPBE": 0.14, "ωB97M-V": 0.46}, "agreement": "The slab's 4 methods with dispersion agree on the sign, and span 0.13 eV, or 22% of r²SCAN+rVV10's value. RPBE, without dispersion, has the same sign as r²SCAN+rVV10.", "zero_point_term_to_add_eV": {"r²SCAN+rVV10": -0.05}}], "rate_constants": {"about": "log₁₀ of rates in s⁻¹ over one saddle at one site, by harmonic transition-state theory. Each takes its method's energies, and r²SCAN+rVV10's quantum vibrations of the atoms that the zero-point terms cover, with those under 50 cm⁻¹ raised to that. The spread is that of the methods with dispersion. It isn't the whole error, since tunnelling, other paths, anharmonic motion and the other atoms' entropy are left out. None is given where a barrier is too low for the theory, or from a molecule that the method binds by under 3kT. They haven't been checked against measurements, and aren't rates of growth or etching.", "tables": [{"of": "From the surface before the step over saddle 2. The products lie above this saddle, so the whole step can be far slower.", "rates": [{"celsius": 100, "log10_per_second": {"r²SCAN+rVV10": -0.2, "HSE06-D3(BJ)": -0.3, "rev-vdW-DF2": 1.2, "RPBE": 1.9, "ωB97M-V": -1.3}, "spread_in_decades": 2.5}, {"celsius": 200, "log10_per_second": {"r²SCAN+rVV10": 2.6, "HSE06-D3(BJ)": 2.5, "rev-vdW-DF2": 3.6, "RPBE": 4.2, "ωB97M-V": 1.7}, "spread_in_decades": 1.9}, {"celsius": 300, "log10_per_second": {"r²SCAN+rVV10": 4.4, "HSE06-D3(BJ)": 4.3, "rev-vdW-DF2": 5.3, "RPBE": 5.8, "ωB97M-V": 3.6}, "spread_in_decades": 1.7}, {"celsius": 400, "log10_per_second": {"r²SCAN+rVV10": 5.7, "HSE06-D3(BJ)": 5.6, "rev-vdW-DF2": 6.4, "RPBE": 6.8, "ωB97M-V": 5.0}, "spread_in_decades": 1.4}]}, {"of": "Backwards from the path's end over saddle 2. The molecule can desorb instead, so this doesn't rank gases by how readily they react.", "rates": [{"celsius": 100, "log10_per_second": {"r²SCAN+rVV10": 8.4, "HSE06-D3(BJ)": 7.3, "rev-vdW-DF2": 8.0, "RPBE": null, "ωB97M-V": 7.6}, "spread_in_decades": 1.1}, {"celsius": 200, "log10_per_second": {"r²SCAN+rVV10": 9.2, "HSE06-D3(BJ)": 8.3, "rev-vdW-DF2": 8.9, "RPBE": null, "ωB97M-V": 8.6}, "spread_in_decades": 0.9}, {"celsius": 300, "log10_per_second": {"r²SCAN+rVV10": 9.7, "HSE06-D3(BJ)": 9.0, "rev-vdW-DF2": 9.4, "RPBE": null, "ωB97M-V": 9.2}, "spread_in_decades": 0.7}, {"celsius": 400, "log10_per_second": {"r²SCAN+rVV10": 10.0, "HSE06-D3(BJ)": 9.4, "rev-vdW-DF2": 9.8, "RPBE": null, "ωB97M-V": 9.6}, "spread_in_decades": 0.6}]}]}, "states": {"about": "All of these are r²SCAN+rVV10's, unless a key names another method. An atom's number is its place in the cell, and a bonded neighbour is any atom within about 1.3 times the sum of the covalent radii, which at a saddle can be a mere contact. Energies count from the surface before the step, with any arriving gas far away. An imaginary wavenumber is from DFT's curvature along a direction that the optimiser's model gave, so its size is a lower limit. Stiff vibrations are the harmonic ones above 1300 cm⁻¹, of the atoms around the reacting bonds alone. A slab's gap and edges are those of the whole thin slab at its k-points, surface states and underside included, so they aren't the material's own. Where a molecule has no bound empty level, its LUMO is a state of its box. The dipole is the whole cell's, and is positive where its positive end is on top.", "in_order": [{"state": "the surface before the step", "is": "a minimum", "energy_eV": 0.0, "lengths_Å": {"H141–Cl155": 4.79, "O122–H141": 0.96, "H135–O122": 2.05, "Ti154–Cl155": 2.34, "O114–H135": 0.98}, "stiff_vibrations_per_cm": [3442, 3471, 3870], "bonded_neighbours_Å": {"O114": "H135 0.98, Al110 1.86, Al100 2.02, Ti154 2.20", "O122": "H141 0.96, Al108 1.83, Al101 1.93", "H135": "O114 0.98", "H141": "O122 0.96", "Ti154": "O121 1.82, O128 2.12, O114 2.20, Cl157 2.27, Cl156 2.30, Cl155 2.34", "Cl155": "Ti154 2.34"}, "bader_charges_e": {"O114": -1.46, "O122": -1.44, "H135": 0.64, "H141": 0.58, "Ti154": 2.22, "Cl155": -0.65}, "gap_eV": {"r²SCAN+rVV10": 2.89, "HSE06-D3(BJ)": 4.18}, "band_edges_from_the_vacuum_eV": {"r²SCAN+rVV10": {"highest_filled": -7.07, "lowest_empty": -4.18}, "HSE06-D3(BJ)": {"highest_filled": -7.84, "lowest_empty": -3.67}}, "dipole_e_Å": -0.3}, {"state": "the path's start", "is": "a minimum", "energy_eV": 0.0, "lengths_Å": {"H141–Cl155": 4.81, "O122–H141": 0.96, "H135–O122": 2.05, "Ti154–Cl155": 2.34, "O114–H135": 0.98}}, {"state": "saddle 1", "is": "a saddle", "energy_eV": 0.95, "lengths_Å": {"H141–Cl155": 2.07, "O122–H141": 0.99, "H135–O122": 1.15, "Ti154–Cl155": 2.44, "O114–H135": 1.34}, "angles_deg": {"O122–H141–Cl155": 137, "Ti154–Cl155–H141": 94}, "imaginary_wavenumber_per_cm": 649, "stiff_vibrations_per_cm": [1437, 1659, 3331, 3639], "bonded_neighbours_Å": {"O114": "Al110 1.85, Al100 2.11, Ti154 1.93", "O122": "H141 0.99, H135 1.15, Al108 1.92, Al101 2.00", "H135": "O122 1.15", "H141": "O122 0.99", "Ti154": "O121 1.85, O114 1.93, O133 2.39, Cl157 2.22, Cl156 2.38, Cl155 2.44", "Cl155": "Ti154 2.44"}, "bader_charges_e": {"O114": -1.44, "O122": -1.41, "H135": 0.64, "H141": 0.62, "Ti154": 2.22, "Cl155": -0.68}, "gap_eV": {"r²SCAN+rVV10": 3.33, "HSE06-D3(BJ)": 4.45}, "dipole_e_Å": -0.55, "other_bonds_since_the_reactants": "O133–Ti154 formed, and O128–Ti154 parted"}, {"state": "intermediate 1", "is": "a minimum", "energy_eV": 0.86, "lengths_Å": {"H141–Cl155": 1.89, "O122–H141": 1.02, "H135–O122": 0.99, "Ti154–Cl155": 2.47, "O114–H135": 2.02}, "other_bonds_since_the_reactants": "O128–Ti154 parted"}, {"state": "saddle 2", "is": "a saddle", "energy_eV": 1.08, "lengths_Å": {"H141–Cl155": 1.44, "O122–H141": 1.37, "H135–O122": 0.98, "Ti154–Cl155": 2.94, "O114–H135": 2.13}, "angles_deg": {"O122–H141–Cl155": 165, "Ti154–Cl155–H141": 93}, "imaginary_wavenumber_per_cm": 119, "stiff_vibrations_per_cm": [1381, 3496, 3531], "bonded_neighbours_Å": {"O114": "Ti154 1.79, Al110 1.82, Al100 2.03", "O122": "H135 0.98, Al108 1.87, Al101 1.99", "H135": "O122 0.98", "H141": "Cl155 1.44", "Ti154": "O114 1.79, O121 1.82, O128 2.34, Cl157 2.27, Cl156 2.36, Cl155 2.94", "Cl155": "H141 1.44, Ti154 2.94"}, "bader_charges_e": {"O114": -1.37, "O122": -1.42, "H135": 0.63, "H141": 0.49, "Ti154": 2.21, "Cl155": -0.56}, "gap_eV": {"r²SCAN+rVV10": 3.7, "HSE06-D3(BJ)": 4.88}, "dipole_e_Å": -0.46}, {"state": "the path's end", "is": "a minimum", "energy_eV": 0.8, "lengths_Å": {"H141–Cl155": 1.38, "O122–H141": 1.5, "H135–O122": 0.97, "Ti154–Cl155": 4.88, "O114–H135": 2.12}, "stiff_vibrations_per_cm": [1804, 3469, 3587], "bonded_neighbours_Å": {"O114": "Ti154 1.75, Al110 1.84, Al100 2.24", "O122": "H135 0.97, Al108 1.84, Al101 1.96", "H135": "O122 0.97", "H141": "Cl155 1.38", "Ti154": "O114 1.75, O121 1.82, O128 2.18, Cl156 2.29, Cl157 2.29", "Cl155": "H141 1.38"}, "bader_charges_e": {"O114": -1.3, "O122": -1.44, "H135": 0.63, "H141": 0.45, "Ti154": 2.2, "Cl155": -0.53}, "gap_eV": {"r²SCAN+rVV10": 3.7, "HSE06-D3(BJ)": 5.01}, "dipole_e_Å": -0.56}, {"state": "the surface after the step", "is": "a minimum", "lengths_Å": {"H135–O122": 0.97, "O114–H135": 2.13}, "stiff_vibrations_per_cm": [3463, 3716], "bonded_neighbours_Å": {"O114": "Ti154 1.74, Al110 1.84, Al100 2.27", "O122": "H135 0.97, Al108 1.80, Al101 1.89", "H135": "O122 0.97", "Ti154": "O114 1.74, O121 1.81, O128 2.16, Cl156 2.31, Cl157 2.31"}, "bader_charges_e": {"O114": -1.29, "O122": -1.49, "H135": 0.62, "Ti154": 2.2}, "gap_eV": {"r²SCAN+rVV10": 3.63, "HSE06-D3(BJ)": 4.95}, "band_edges_from_the_vacuum_eV": {"r²SCAN+rVV10": {"highest_filled": -6.96, "lowest_empty": -3.33}, "HSE06-D3(BJ)": {"highest_filled": -7.72, "lowest_empty": -2.77}}, "dipole_e_Å": -0.22}, {"state": "the leaving gas", "is": "a molecule of HCl", "lengths_Å": {"H141–Cl155": 1.28}, "stiff_vibrations_per_cm": [2969], "bonded_neighbours_Å": {"H141": "Cl155 1.28", "Cl155": "H141 1.28"}, "bader_charges_e": {"H141": 0.29, "Cl155": -0.29}, "homo_lumo_gap_eV": {"r²SCAN+rVV10": 7.77, "HSE06-D3(BJ)": 8.29}}]}, "structures": {"about": "Positions in Å of the reacting groups and the atoms that hold them, with the vacuum along +z. The slab is periodic in its plane, so two bonded atoms may be printed a cell apart. The minima and saddles are r²SCAN+rVV10's.", "the path's start": "Al100 1.78 5.20 11.25; Al101 0.91 9.87 11.40; Al108 -1.80 9.34 11.73; Al110 2.69 7.81 11.73; O114 1.55 6.66 12.63; O121 0.68 4.35 12.67; O122 -0.24 8.87 12.57; O128 3.13 4.68 12.63; O133 -1.27 6.22 12.53; H135 0.65 7.03 12.63; H141 -0.10 9.12 13.49; Ti154 1.62 5.01 14.09; Cl155 3.30 6.20 15.22; Cl156 -0.09 5.93 15.30; Cl157 1.88 3.13 15.33", "saddle 1": "Al100 1.77 5.20 11.36; Al101 0.96 9.90 11.33; Al108 -1.80 9.33 11.69; Al110 2.67 7.80 11.74; O114 1.36 6.83 12.62; O121 0.61 4.42 12.69; O122 -0.17 8.76 12.54; O128 3.14 4.71 12.54; O133 -1.32 6.11 12.71; H135 0.41 7.77 12.50; H141 -0.13 8.88 13.52; Ti154 0.64 5.71 14.02; Cl155 -0.22 7.67 15.18; Cl156 -0.95 4.47 15.28; Cl157 2.35 5.40 15.40", "saddle 2": "Al100 1.79 5.19 11.25; Al101 0.93 9.86 11.38; Al108 -1.82 9.36 11.72; Al110 2.69 7.80 11.73; O114 1.57 6.67 12.62; O121 0.68 4.33 12.61; O122 -0.25 8.83 12.60; O128 3.10 4.69 12.60; O133 -1.28 6.23 12.57; H135 -0.19 7.86 12.42; H141 0.17 8.60 13.89; Ti154 1.32 5.45 13.90; Cl155 0.59 8.02 15.14; Cl156 -0.52 4.88 15.26; Cl157 2.92 5.19 15.49", "the path's end": "Al100 1.80 5.16 11.19; Al101 0.91 9.87 11.41; Al108 -1.81 9.35 11.71; Al110 2.69 7.82 11.75; O114 1.62 6.73 12.78; O121 0.70 4.34 12.62; O122 -0.28 8.90 12.62; O128 3.12 4.70 12.55; O133 -1.27 6.25 12.55; H135 -0.12 7.94 12.64; H141 -0.10 9.31 14.05; Ti154 1.53 5.37 13.87; Cl155 0.05 9.78 15.33; Cl156 -0.21 5.64 15.35; Cl157 3.17 5.08 15.45"}, "run_times": ["search for the lowest product with the learned potential PET-MAD and D3(BJ), 2 runs (157 to 159 atoms): 355 to 635 s each on 16 vCPUs (Intel Xeon).", "first guesses at the step's saddles with the learned potential PET-MAD and D3(BJ), 2 runs (157 to 159 atoms): 526 to 742 s each on 16 vCPUs (AMD EPYC).", "relaxations with a learned potential, and not DFT, 2 runs (155 to 157 atoms): 22 to 44 s each on one shared H100.", "checks of the proposed structures with the learned potential PET-MAD and D3(BJ), 3 runs (157 to 159 atoms): 40 to 214 s each on 8 vCPUs (AMD EPYC, Intel Xeon).", "r²SCAN+rVV10 relaxation in our DFT code, with the learned potential PET-MAD choosing the steps, 13 runs (154 to 157 atoms): 35 to 303 s each on 16 vCPUs (AMD EPYC, AMD EPYC 9755, Intel Xeon).", "r²SCAN+rVV10 single point in our DFT code, with a search for lower electronic states, 20 runs (154 to 157 atoms): 46 to 222 s each on 16 vCPUs (AMD EPYC, AMD EPYC 9755, Intel Xeon, Intel Xeon 6975P-C).", "r²SCAN+rVV10 relaxation of a molecule in our DFT code, with the learned potential PET-MAD choosing the steps, 2 runs (2 to 5 atoms): 19 to 20 s each on 8 vCPUs (AMD EPYC).", "r²SCAN+rVV10 single point of a molecule in our DFT code, with a search for lower electronic states, 2 runs (2 to 5 atoms): 24 to 27 s each on 8 vCPUs (AMD EPYC).", "relaxations with the learned potential PET-MAD and D3(BJ), 2 runs (155 to 157 atoms): 93 to 117 s each on 16 vCPUs (Intel Xeon).", "search for the step's paths with the learned potential PET-MAD and D3(BJ) (157 atoms): 5,690 s on 16 vCPUs (AMD EPYC).", "searches for saddles and their ends with a learned potential, and not DFT, 3 runs (157 atoms): 24 to 320 s each on one shared H100.", "turning groups about their bonds, with no energies: 2 s on 4 vCPUs (AMD EPYC).", "r²SCAN+rVV10 search for saddles and their ends in our DFT code, with the learned potential PET-MAD choosing the steps (157 atoms): 6,832 s on 16 vCPUs (Intel Xeon).", "rev-vdW-DF2 single point in our DFT code, with a search for lower electronic states, 2 runs (155 to 157 atoms): 67 to 73 s each on 16 vCPUs (AMD EPYC 9755, Intel Xeon).", "RPBE single point in our DFT code, with a search for lower electronic states, 2 runs (155 to 157 atoms): 59 to 67 s each on 16 vCPUs (AMD EPYC 9755, Intel Xeon).", "HSE06-D3(BJ) single point in our DFT code, with a search for lower electronic states, 2 runs (155 to 157 atoms): 13 to 26 s each on one H100.", "ωB97M-V single point in our DFT code, with a search for lower electronic states, 2 runs (155 to 157 atoms): 22 to 33 s each on one H100.", "rev-vdW-DF2 single point of a molecule in our DFT code, with a search for lower electronic states (2 atoms): 38 s on 8 vCPUs (Intel Xeon).", "RPBE single point of a molecule in our DFT code, with a search for lower electronic states (2 atoms): 21 s on 8 vCPUs (Intel Xeon).", "HSE06-D3(BJ) single point of a molecule in our DFT code, with a search for lower electronic states (2 atoms): 14 s on 8 vCPUs (AMD EPYC).", "ωB97M-V single point of a molecule in our DFT code, with a search for lower electronic states (2 atoms): 102 s on 8 vCPUs (Intel Xeon).", "rev-vdW-DF2 single points on 4 structures in our DFT code, with a search for lower electronic states (157 atoms): 367 s on 16 vCPUs (AMD EPYC).", "RPBE single points on 4 structures in our DFT code, with a search for lower electronic states (157 atoms): 97 s on 16 vCPUs (AMD EPYC).", "HSE06-D3(BJ) single points on 4 structures in our DFT code, with a search for lower electronic states (157 atoms): 64 s on one H100.", "ωB97M-V single points on 4 structures in our DFT code, with a search for lower electronic states (157 atoms): 124 s on one H100.", "r²SCAN+rVV10 force constants by finite differences in our DFT code, 5 runs (155 to 157 atoms): 650 to 1,222 s each on 16 vCPUs (AMD EPYC, Intel Xeon).", "r²SCAN+rVV10 force constants by finite differences in our DFT code (2 atoms): 81 s on 8 vCPUs (Intel Xeon)."]}